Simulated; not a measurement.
{"formula": "Li4Ca2ThAs4", "space_group": "Immm", "property": "relaxed structure and formation energy", "method": {"name": "r²SCAN", "program": "our DFT code", "known_error": "On compounds other than oxides and halides in our tests, it missed measured formation enthalpies by 0.06 eV per atom and volumes by 1.6% on average. Its competing phases and elements may have used any of our builds. Put on one zero, their energies agreed within 0.13 meV per atom in nine of ten, but about one magnetic run in fifty ended in another state."}, "notes": ["A learned potential took the relaxation's first steps, and DFT finished it. No distortion of lower symmetry was looked for, except any that an order of spins or orbitals brings, so the crystal may be unstable against one.", "The values with spin–orbit coupling rest on a further run, with no atom moved. All the others leave it out. In our tests on ThN and ThTe, the coupling raised the formation energy by 0.01 eV per atom in our DFT code, but by 0.06 and 0.03 in VASP.", "The hull is built from a list of measured and predicted phases of these elements, in the same method. Most of those were relaxed by a learned potential and then loosely by DFT, which in a few left the potential's cell as it was.", "In our tests the cohesive energies of Th to Cm missed by up to 1 eV per atom.", "A label such as As1 counts that element's sites, in the structure's order.", "The formation energy is relative to bcc Li, fcc Ca, fcc Th and black As (not its usual form).", "Our list of phases has no other structure of this formula, so none was compared.", "Thorium has no stable isotope, so this crystal is radioactive."], "caution": "Some of these results are doubtful; see the notes after them.", "structure": {"cell": {"a": 4.161, "b": 7.738, "c": 13.983}, "sites": [["Li", "8l", 0, 0.1898, 0.1798], ["Ca", "4i", 0, 0, 0.3831], ["Th", "2b", 0, 0.5, 0.5], ["As", "4g", 0, 0.2717, 0], ["As", "4j", 0.5, 0, 0.2215]], "relaxed_in": "r²SCAN", "before_relaxation": {"source": "a calculated one, made by putting other elements into a structure from the Materials Project or the Crystallography Open Database and relaxing it with the learned potential PET-OMat", "space_group": "Immm", "cell": {"a": 4.177, "b": 7.692, "c": 14.022}, "sites": [["Li", "8l", 0, 0.1905, 0.179], ["Ca", "4i", 0, 0, 0.3822], ["Th", "2b", 0, 0.5, 0.5], ["As", "4g", 0, 0.2734, 0], ["As", "4j", 0.5, 0, 0.2209]]}}, "values": {"formation_energy_eV_per_atom": -1.2, "energy_above_hull_meV_per_atom": 22, "cohesive_energy_eV_per_atom": 3.74, "band_gap_eV": 0.52, "gap_is_direct": false, "least_direct_gap_eV": 0.87, "density_g_per_cm3": 4.72, "volume_Å3_per_atom": 20.46, "magnetic_order": "none", "formation_energy_with_spin_orbit_eV_per_atom": -1.201, "band_gap_with_spin_orbit_eV": 0.5, "least_direct_gap_with_spin_orbit_eV": 0.82, "dimensions_of_bonding": 3, "is_polar": false, "nearest_neighbours_Å": {"Li–As": 2.59, "Th–As": 2.96, "Ca–As": 3.07}, "neighbours": {"Li": "4 As (1 at 2.59, 2 at 2.61 and 1 at 2.77 Å) [LiAs₄ tetrahedron, angles 106 to 112°]", "Ca": "6 As (2 at 3.07 and 4 at 3.18 Å) [CaAs₆ trigonal prism]", "Th": "6 As (4 at 2.96 and 2 at 3.10 Å) [ThAs₆ octahedron]", "As1": "2 Li at 2.59 Å (152° apart), 2 Th at 2.96 Å and 4 Ca at 3.18 Å", "As2": "6 Li (4 at 2.61 and 2 at 2.77 Å), 2 Ca at 3.07 Å and 1 Th at 3.10 Å"}, "shortest_distances_of_other_pairs_Å": {"Li–Li": 2.94, "Li–Ca": 3.2, "Ca–Ca": 3.27, "Li–Th": 3.58}, "lowest_mixture_of_other_formulas": [{"formula": "LiCaAs", "space_group": "Pnma", "share_of_atoms": 0.545, "formation_energy_eV_per_atom": -1.233, "structure_is_from": "the Materials Project"}, {"formula": "Li2ThAs2", "space_group": "P-3m1", "share_of_atoms": 0.455, "formation_energy_eV_per_atom": -1.209, "structure_is_by_analogy": true}], "energy_above_that_mixture_meV_per_atom": 22}, "notes_on_the_results": {"notes": ["With a gap as narrow as this crystal's, r²SCAN can put the wrong valley lowest, as it does in Ge.", "Through its 4 As, Li shares edges with 3 Li, 3 Ca and 2 Th, and corners with 10 Li (Li–As–Li 106 to 154°), 4 Ca and 1 Th. Through its 6 As, Ca shares faces with 3 Ca, edges with 6 Li, 2 Ca and 2 Th, and corners with 8 Li and 6 Th. Through its 6 As, Th shares edges with 8 Li, 4 Ca and 2 Th, and corners with 4 Li and 12 Ca.", "No moments survive from a start with parallel spins.", "The band gap is indirect, from a point near k = (0.2, 0, 0) to Γ. The least direct gap lies at Γ. Here k is in the reciprocal axes of the conventional cell.", "At its size, the gap in r²SCAN is typically 20 to 40% too narrow, by our tests, and can be under half the real one."]}, "run_times": {"relaxation_and_ground_state": ["The learned potential PET-MAD, first guess at the structure, which DFT may not use (11 atoms): 13 s on 4 vCPUs (Intel Xeon).", "Our DFT code, r²SCAN single point, 3 runs (11 atoms): from 7 s (192 k-points) to 12 s (48 k-points) on 4 vCPUs, summing to 28 s.", "Our DFT code, r²SCAN relaxation (11 atoms, 96 k-points, 5 steps): 9 s on 16 vCPUs (Intel Xeon).", "Our DFT code, r²SCAN single point with band energies (11 atoms, 120 k-points, bands at 117 k-points): 8 s on 16 vCPUs (Intel Xeon).", "Our DFT code, r²SCAN single point with band energies (11 atoms, 120 k-points, bands at 15 k-points): 20 s on 4 vCPUs (Intel Xeon).", "Our DFT code, r²SCAN+SOC single point with band energies (11 atoms, 48 k-points, bands at 10 k-points): 12 s on 16 vCPUs (Intel Xeon).", "Together these used 12 vCPU-minutes."]}}